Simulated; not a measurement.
{"formula": "RbBiSeS", "space_group": "R3m", "property": "electric field gradients and quadrupole couplings", "method": {"name": "r²SCAN+rVV10", "program": "dft", "known_error": "In our tests on 74 crystals, 83 quadrupole couplings of various elements lay typically 10% from the measured ones, and within 25% four times in five, though small ones can be far off."}, "notes": ["The gradients are for atoms at rest. Vzz is the tensor's principal value of largest size. A coupling is the size of eQVzz/h, for the isotope's tabulated quadrupole moment Q (Stone, IAEA, INDC(NDS)-0833, 2021, and for Bi arXiv:2503.19488). The gradients are calculated with harder PAW data than usual, which can change the gradients at elements other than Bi by about a tenth.", "Spin–orbit coupling is left out, which can move the gradients at and beside Bi. In our tests it moved some heavy elements' by next to nothing, and Bi's in Bi₂Se₃ by over half.", "The remaining notes are on the crystal's structure and ground state.", "Without spin–orbit coupling, the gap in r²SCAN+rVV10 of a compound of Pb, Bi or Po can be far wider than the real one, as it is in PbTe and Bi₂Te₃.", "With spin–orbit coupling a gap in r²SCAN+rVV10 is usually too narrow, so it needn't be nearer the real one than the gap without."], "structure": {"cell": {"a": 4.206, "c": 23.455}, "sites": [["Rb", "3a", 0, 0, 0], ["Bi", "3a", 0, 0, 0.4933], ["Se", "3a", 0, 0, 0.2311], ["S", "3a", 0, 0, 0.7614]], "relaxed_in": "r²SCAN+rVV10", "starting_structure": "a calculated one from the Open Quantum Materials Database"}, "values": {"sites": {"Rb": {"Vzz_1e21_V_per_m2": -5.22, "asymmetry": 0.0, "isotope": "87Rb", "quadrupole_coupling_size_MHz": 16.9, "highest_NQR_line_MHz": 8.43}, "Bi": {"Vzz_1e21_V_per_m2": 1.53, "asymmetry": 0.0, "Vzz_axis": "along c", "isotope": "209Bi", "quadrupole_coupling_size_MHz": 15.6, "highest_NQR_line_MHz": 2.6}, "Se": {"Vzz_1e21_V_per_m2": -1.33, "asymmetry": 0.0}, "S": {"Vzz_1e21_V_per_m2": -1.88, "asymmetry": 0.0, "isotope": "33S", "quadrupole_coupling_size_MHz": 3.15, "highest_NQR_line_MHz": 1.58}}}, "ground_state": {"method": "r²SCAN+rVV10", "program": "dft", "energy_above_hull_meV_per_atom": 3, "magnetic_order": "none"}, "notes_on_the_results": {"notes": ["By Löwdin's projections, Bi's p orbital along the axis of Vzz holds 0.73 electrons, and the two across it 0.73 each on average. These counts move charge from anions to cations, so they compare only between sites with like neighbours, and to about 0.03 electron. In our tests an imbalance of under 0.2 electron followed the gradient poorly."]}, "run_times": {"this_property": ["r²SCAN+rVV10 single point with electric field gradients (4 atoms, 392 k-points, 800 eV cutoff): 30 s on 4 vCPUs (Intel Xeon).", "r²SCAN+rVV10 single point (4 atoms, 392 k-points): 10 s on 4 vCPUs (Intel Xeon).", "Together these used 2.7 vCPU-minutes."]}}